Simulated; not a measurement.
{"material": "amorphous SiO₂/largely crystalline HfO₂ with an oxide layer of 50% Be and 50% Y", "family": "dipole layers between amorphous silica and largely crystalline hafnia", "design": {"dopant": "Be", "codopant": "Y", "share": 50}, "added_cations_1e14_per_cm2": {"Be": 3.63, "Y": 3.63}, "method": "Learned potentials made this structure. NEP89 quenched the two films, and PET-MAD relaxed them, and then, with every mass set to 25 u, melted the middle of the stack at 5000 K, held it at 3200 K for 4.5 ps, cooled it to 1400 K in 9 ps and then to 100 K, and relaxed it. r²SCAN at 500 eV (PAW, Γ point, dipole correction) then relaxed it for up to 12 steps, towards 0.12 eV/Å. Atoms tagged 0 stayed where the potentials put them, and those tagged 2 moved as one body. The undoped stacks' and crystalline oxides' values were calculated beforehand in the DFT code, with the same PAW files. A threshold shift is the vacuum step of a blank, which is the same stack with a layer of HfO₂, less this stack's.", "check_against_measurements": "This method missed its check: for six elements, differences between mean shifts were 0.32 V off, where 0.25 was allowed and predicting no change gives 0.44. That supports a large change's direction, and not its size. The other quantities are unchecked. No measured shift was compared for Be. Measured with Y alone, in other stacks: −0.14 V for 0.1 nm of its oxide, and −0.22 V for 0.7 nm (Zheng et al., IEEE Transactions on Electron Devices, 2022).", "limits": "There is no silicon channel, gate metal or fixed charge, and the layer was put at the interface by hand. The potentials have no explicit long-range electrostatics. PET-MAD's energies favour large dipoles more than r²SCAN's do, so it probably exaggerates differences between layers. The slab's free faces can set its gap. The melt's height is fixed by an assumed volume for each oxide, which the added thickness mostly repeats.", "note": "This is one small glass. Its step scatters from glass to glass by 0.6 to 1.2 V, depending on the layer, so only the mean of many is a prediction. A state's shares are as the DFT code divides it among the atoms, and another division would give other shares.", "zero_of_the_shifts": "The blank only adds HfO₂ to HfO₂, which should shift nothing, yet its vacuum step lies 0.26 ± 0.05 V from that of the stack with no layer, for an unknown cause. So the zero of these shifts is unsure by about that much, and those from the blank were mostly more negative than the measured ones. This layer's mean shift is negative from the blank and positive from the stack with no layer, so the calculation doesn't show which way it moves a threshold.", "threshold_shift_of_all_cells_V": {"mean": -0.148, "standard_error": 0.07, "cells": 128, "mean_from_the_stack_with_no_layer": 0.117}, "r2SCAN": {"vacuum_step_hafnia_less_silica_eV": -1.516, "slab_gap_eV": 4.279, "highest_filled_state_shares": {"O": 0.95, "Si": 0.0, "Hf": 0.05, "Y": 0.0, "Be": 0.0}, "lowest_empty_state_shares": {"O": 0.43, "Si": 0.0, "Hf": 0.47, "Y": 0.1, "Be": 0.0}, "threshold_shift_V": -0.179, "largest_force_left_eV_per_angstrom": 0.082, "dopants": {"Be": {"effective_coordination_number": 3.69, "oxygen_bond_angstrom": 1.625, "share_of_its_oxygens_on_Si": 0.17, "share_of_its_oxygens_on_Hf": 1.0}, "Y": {"effective_coordination_number": 5.2, "oxygen_bond_angstrom": 2.245, "share_of_its_oxygens_on_Si": 0.42, "share_of_its_oxygens_on_Hf": 0.79}}, "Si_O_Si_bridges": 41, "oxygens_on_one_Si": 14, "O_O_bonds": 0}, "structure_from_the_learned_potentials": {"cell_angstrom": [10.5, 10.5, 28.0], "elements": "O O O O O Si Si O O O O O O O Si O O Si O O O Si Si Si Si O O Si O O O Si O Si O O O O O O O Si O O O Si O Si O O Si Si O O Si O Si O O Si Si O O O Si O Si O O Si O Si O O O O Hf Hf O Hf Hf O O O O O O O O Hf O O Hf Hf O Hf O Hf Hf O O O Hf O Hf Hf O Hf O Hf O O O O Hf O Hf Hf O Hf O Hf O Hf O O O O O O O O O O O O O O O Hf Hf Hf O O O O Y O O O O Y Be Be O Be Be Y Y O O O", "tags": "000100001100000111100001011101001111100100100110101111101101001110011110211212212211111222212122211111211222112122121222111211122212112221212112111111111111111111", "positions_angstrom": [[8.595, 2.858, 5.034], [7.49, 2.323, 7.345], [4.572, 2.184, 7.629], [4.601, 3.853, 14.854], [8.938, 7.068, 8.286], [7.246, 3.088, 5.936], [4.482, 1.883, 6.04], [7.182, 4.684, 6.218], [7.602, 3.275, 11.313], [6.98, 10.355, 11.274], [0.291, 10.341, 7.699], [3.583, 8.041, 5.582], [9.866, 8.601, 5.993], [5.073, 6.066, 6.147], [10.054, 2.414, 5.637], [10.013, 4.1, 11.193], [0.53, 2.1, 13.751], [4.067, 2.638, 9.126], [3.156, 1.255, 9.384], [5.875, 2.416, 5.356], [7.478, 7.368, 6.184], [3.532, 6.531, 6.186], [8.811, 2.454, 8.267], [1.813, 5.614, 13.997], [6.568, 6.095, 6.721], [8.695, 3.861, 9.008], [2.289, 9.426, 10.213], [1.7, 1.95, 12.601], [2.935, 6.519, 7.707], [3.543, 4.207, 9.298], [10.207, 0.818, 5.299], [3.209, 9.513, 6.17], [0.715, 10.261, 15.109], [4.791, 8.895, 13.528], [0.654, 8.84, 12.309], [1.14, 0.822, 11.586], [8.978, 1.16, 9.19], [2.65, 5.409, 5.373], [6.499, 6.269, 8.342], [5.252, 2.598, 10.268], [4.184, 0.282, 5.795], [2.167, 3.931, 5.914], [1.41, 5.482, 9.948], [8.343, 9.506, 7.811], [10.048, 2.59, 7.247], [7.643, 6.844, 9.336], [3.065, 1.621, 13.432], [9.527, 10.202, 8.709], [8.081, 5.832, 10.525], [0.786, 3.398, 5.21], [0.09, 1.268, 15.062], [0.942, 9.774, 11.058], [10.131, 9.578, 10.069], [4.905, 9.762, 9.614], [1.004, 4.656, 11.343], [2.064, 4.099, 7.548], [3.368, 10.115, 9.216], [1.903, 3.36, 11.773], [1.741, 9.798, 5.575], [8.575, 4.294, 10.539], [8.673, 8.107, 7.017], [3.147, 9.31, 7.772], [0.897, 5.62, 12.647], [0.245, 4.625, 17.173], [5.984, 9.243, 10.706], [3.262, 2.797, 5.509], [2.335, 5.307, 8.619], [6.95, 8.091, 10.072], [3.286, 5.89, 13.425], [6.005, 3.138, 11.59], [8.266, 8.714, 13.851], [0.245, 10.005, 6.109], [3.881, 2.733, 22.899], [4.696, 9.721, 19.319], [5.556, 7.57, 14.207], [1.439, 2.732, 22.959], [6.924, 4.092, 16.408], [2.589, 4.482, 22.534], [9.089, 7.982, 20.945], [6.039, 9.031, 17.904], [0.0, 6.231, 21.435], [9.13, 9.737, 22.895], [8.334, 2.906, 17.42], [2.601, 6.235, 18.746], [2.34, 0.305, 18.231], [7.7, 5.293, 17.963], [3.65, 6.031, 16.172], [9.129, 2.736, 22.898], [6.688, 2.734, 22.952], [2.588, 0.982, 22.533], [6.369, 0.984, 21.134], [7.026, 5.514, 14.956], [7.835, 4.483, 22.526], [3.985, 4.721, 18.853], [1.439, 9.73, 22.958], [0.002, 2.734, 21.429], [9.091, 0.99, 20.941], [4.747, 1.792, 14.503], [0.4, 0.929, 18.464], [9.353, 0.037, 17.602], [2.724, 3.918, 17.281], [10.47, 2.711, 19.271], [2.588, 7.98, 22.535], [1.251, 6.842, 14.938], [1.664, 6.076, 16.902], [5.25, 6.234, 21.425], [6.364, 4.484, 21.135], [7.835, 7.983, 22.527], [7.565, 7.99, 18.656], [4.288, 1.076, 18.482], [3.841, 0.984, 20.947], [5.381, 6.152, 19.261], [6.688, 6.234, 22.951], [3.882, 9.736, 22.905], [9.604, 8.108, 18.307], [3.84, 7.988, 20.948], [7.795, 1.014, 16.74], [7.838, 0.984, 22.525], [1.117, 0.983, 21.143], [0.004, 9.731, 21.428], [5.208, 4.297, 17.257], [9.404, 4.412, 18.649], [1.161, 8.011, 17.381], [5.251, 2.734, 21.426], [1.682, 4.407, 15.074], [8.972, 1.085, 14.954], [4.706, 2.795, 19.31], [1.115, 4.484, 21.148], [1.441, 6.231, 22.966], [3.884, 6.234, 22.902], [6.58, 2.209, 15.572], [6.689, 9.734, 22.953], [7.028, 9.531, 16.206], [0.301, 9.543, 19.348], [9.086, 4.49, 20.942], [3.837, 4.488, 20.945], [9.13, 6.233, 22.906], [6.054, 7.128, 16.921], [1.117, 7.978, 21.146], [5.142, 5.502, 13.781], [5.25, 9.735, 21.429], [7.428, 7.666, 15.336], [4.067, 1.062, 16.35], [6.366, 7.985, 21.136], [4.036, 8.528, 17.187], [6.263, 0.63, 18.022], [10.439, 8.416, 14.19], [5.53, 4.599, 12.121], [5.054, 8.658, 11.944], [9.164, 7.628, 16.341], [10.112, 6.323, 19.145], [2.581, 8.462, 19.119], [3.92, 4.407, 16.234], [1.309, 3.548, 16.426], [3.326, 8.986, 14.142], [6.711, 6.473, 18.358], [4.529, 7.168, 16.617], [2.698, 9.841, 15.964], [7.518, 0.328, 13.197], [0.676, 1.991, 16.449], [5.534, 10.304, 13.998], [5.97, 2.11, 12.857]]}, "structure_after_r2SCAN": {"cell_angstrom": [10.5, 10.5, 28.0], "elements": "O O O O O Si Si O O O O O O O Si O O Si O O O Si Si Si Si O O Si O O O Si O Si O O O O O O O Si O O O Si O Si O O Si Si O O Si O Si O O Si Si O O O Si O Si O O Si O Si O O O O Hf Hf O Hf Hf O O O O O O O O Hf O O Hf Hf O Hf O Hf Hf O O O Hf O Hf Hf O Hf O Hf O O O O Hf O Hf Hf O Hf O Hf O Hf O O O O O O O O O O O O O O O Hf Hf Hf O O O O Y O O O O Y Be Be O Be Be Y Y O O O", "tags": "000100001100000111100001011101001111100100100110101111101101001110011110211212212211111222212122211111211222112122121222111211122212112221212112111111111111111111", "positions_angstrom": [[8.595, 2.858, 5.034], [7.49, 2.323, 7.345], [4.572, 2.184, 7.629], [4.534, 3.991, 14.684], [8.938, 7.068, 8.286], [7.246, 3.088, 5.936], [4.482, 1.883, 6.04], [7.182, 4.684, 6.218], [7.586, 3.321, 11.276], [6.978, 10.444, 11.154], [0.291, 10.341, 7.699], [3.583, 8.041, 5.582], [9.866, 8.601, 5.993], [5.073, 6.066, 6.147], [10.054, 2.414, 5.637], [10.003, 4.066, 11.146], [0.464, 2.24, 13.603], [4.044, 2.662, 9.101], [3.129, 1.287, 9.366], [5.875, 2.416, 5.356], [7.478, 7.368, 6.184], [3.532, 6.531, 6.186], [8.811, 2.454, 8.267], [1.774, 5.746, 13.848], [6.568, 6.095, 6.721], [8.679, 3.881, 8.973], [2.316, 9.459, 10.203], [1.659, 2.017, 12.498], [2.935, 6.519, 7.707], [3.526, 4.23, 9.302], [10.207, 0.818, 5.299], [3.209, 9.513, 6.17], [0.649, 10.42, 14.966], [4.735, 9.036, 13.402], [0.684, 8.877, 12.273], [1.106, 0.869, 11.505], [8.992, 1.165, 9.193], [2.65, 5.409, 5.373], [6.499, 6.269, 8.342], [5.257, 2.641, 10.198], [4.184, 0.282, 5.795], [2.167, 3.931, 5.914], [1.358, 5.512, 9.888], [8.343, 9.506, 7.811], [10.048, 2.59, 7.247], [7.643, 6.863, 9.327], [2.997, 1.678, 13.36], [9.527, 10.202, 8.709], [8.104, 5.864, 10.516], [0.786, 3.398, 5.21], [0.024, 1.422, 14.92], [0.955, 9.801, 11.019], [10.139, 9.564, 10.051], [4.928, 9.829, 9.52], [0.969, 4.684, 11.271], [2.064, 4.099, 7.548], [3.372, 10.15, 9.188], [1.909, 3.414, 11.671], [1.741, 9.798, 5.575], [8.574, 4.32, 10.5], [8.673, 8.107, 7.017], [3.147, 9.31, 7.772], [0.826, 5.684, 12.533], [0.196, 4.773, 16.994], [5.997, 9.31, 10.615], [3.262, 2.797, 5.509], [2.335, 5.307, 8.619], [6.96, 8.128, 10.037], [3.232, 6.032, 13.241], [5.98, 3.24, 11.499], [8.209, 8.85, 13.7], [0.245, 10.005, 6.109], [3.828, 2.909, 22.708], [4.635, 9.877, 19.141], [5.462, 7.712, 14.122], [1.386, 2.908, 22.769], [6.887, 4.244, 16.238], [2.536, 4.658, 22.343], [9.036, 8.157, 20.754], [5.976, 9.172, 17.73], [-0.053, 6.407, 21.244], [9.076, 9.913, 22.704], [8.293, 3.054, 17.263], [2.555, 6.403, 18.57], [2.285, 0.472, 18.066], [7.653, 5.445, 17.778], [3.601, 6.169, 16.002], [9.076, 2.912, 22.707], [6.634, 2.91, 22.762], [2.535, 1.158, 22.342], [6.316, 1.16, 20.943], [6.969, 5.654, 14.777], [7.782, 4.659, 22.336], [3.947, 4.886, 18.661], [1.386, 9.906, 22.767], [-0.051, 2.909, 21.238], [9.038, 1.166, 20.751], [4.694, 1.93, 14.388], [0.354, 1.095, 18.291], [9.311, 0.182, 17.433], [2.683, 4.062, 17.118], [10.439, 2.883, 19.091], [2.535, 8.156, 22.344], [1.218, 6.973, 14.785], [1.614, 6.225, 16.741], [5.197, 6.41, 21.234], [6.311, 4.66, 20.945], [7.782, 8.159, 22.336], [7.514, 8.133, 18.468], [4.238, 1.237, 18.324], [3.788, 1.16, 20.757], [5.342, 6.32, 19.075], [6.635, 6.41, 22.76], [3.828, 9.912, 22.714], [9.554, 8.285, 18.124], [3.787, 8.164, 20.757], [7.733, 1.168, 16.604], [7.785, 1.16, 22.334], [1.064, 1.159, 20.953], [-0.049, 9.907, 21.238], [5.17, 4.46, 17.068], [9.357, 4.574, 18.461], [1.109, 8.181, 17.187], [5.198, 2.909, 21.235], [1.654, 4.536, 14.918], [8.909, 1.241, 14.819], [4.672, 2.964, 19.128], [1.062, 4.66, 20.957], [1.388, 6.407, 22.775], [3.831, 6.41, 22.711], [6.529, 2.352, 15.429], [6.636, 9.91, 22.762], [6.987, 9.678, 16.054], [0.258, 9.702, 19.168], [9.033, 4.666, 20.752], [3.784, 4.664, 20.754], [9.076, 6.409, 22.716], [5.999, 7.269, 16.749], [1.064, 8.154, 20.955], [5.081, 5.634, 13.624], [5.197, 9.911, 21.239], [7.367, 7.806, 15.169], [4.022, 1.196, 16.207], [6.313, 8.161, 20.945], [3.991, 8.672, 16.996], [6.206, 0.779, 17.87], [10.365, 8.545, 14.12], [5.511, 4.718, 11.977], [5.046, 8.745, 11.839], [9.11, 7.762, 16.165], [10.064, 6.495, 18.953], [2.522, 8.622, 18.929], [3.875, 4.553, 16.062], [1.273, 3.705, 16.267], [3.261, 9.151, 13.982], [6.662, 6.628, 18.158], [4.486, 7.324, 16.396], [2.634, 9.996, 15.802], [7.48, 0.467, 13.063], [0.619, 2.151, 16.294], [5.49, 10.435, 13.869], [5.9, 2.22, 12.757]]}, "run_times": ["melt and quench of 2 cells with the learned potential PET-MAD, 64 runs (162 atoms): 2,547 to 5,842 s each on 4 vCPUs (AMD EPYC, Intel Xeon).", "r²SCAN relaxation, 128 runs (162 atoms): 96 to 943 s each on 16 vCPUs (AMD EPYC, Intel Xeon).", "HSE06 single point, 4 runs (162 atoms): 410 to 901 s each on 16 vCPUs (AMD EPYC, Intel Xeon)."]}